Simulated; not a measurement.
{"formula": "CaCoF5", "space_group": "P2_1/c", "property": "orbital make-up of the electronic states", "method": {"name": "r²SCAN+U (U = 2.3 eV on Co), with Löwdin's projections of the states", "program": "our DFT code", "known_error": "In our tests on eleven compounds of Cr to Ni, VASP's U, which acts on other orbitals than our DFT code's, gave the d states 1 to 9 points more of the valence edge, in one made the lowest empty state another band's, and moved the d states' centre up by up to 0.4 eV and the anion's p down by up to 0.6 in the five where those were compared, while another choice of orbitals often changes a share by 10 to 60% of itself."}, "notes": ["Our DFT code projects the states on free atoms' orbitals, made orthogonal by Löwdin's method, and our own script averages over energy, so counts and shares are approximate.", "A shell's centre is the mean energy of the middle 80% of its filled states, over all its element's atoms, and its marks are the means around their 10% and 90% points. Its count includes its share of the bonds, so a formally empty shell has one too.", "What a shell has below the lowest energy that is counted, as in the 2s bands of N, O and F, is left out, so its count can be short.", "Energies are from the valence-band top, and states are counted down to −12 eV. A shell may have gaps between its marks, so its centre is a mean and needn't be a level. Weight in a distant band can pull a mark far out, and the centre too.", "The U lowers the filled states of the shell that it acts on and raises the empty ones, so these figures depend on its size.", "The shares of the highest filled and the lowest empty state are means over any states that are degenerate with them. Those within 0.3 eV can differ, since a flatter band nearby can outweigh that state.", "The rest of the states lies in shells that aren't named, such as most elements' outer s, or in no orbital, as between the atoms. Most metals' empty p shells aren't projected on, so their neighbours' counts and shares take in part of that weight.", "The empty d shell of Ca is projected on for the shares, and not for the counts.", "The d shell of Ca is wide enough to take in part of the neighbours' states, so its weight in the filled states can be too high.", "The remaining notes are on the crystal's structure and ground state.", "In our tests on five chlorides and bromides, the gap in r²SCAN with a U was up to 1.5 eV too narrow. We have tested no fluoride, whose gap may be several eV too narrow.", "r²SCAN+U can choose the wrong magnetic order, or give one to a crystal that really has none."], "caution": "The crystal's structure or ground state is in some doubt; see the notes after the results.", "values": {"filled_shells": {"Co 3d": {"electrons_per_atom": 6.6, "centre_eV": -4.26, "lower_mark_eV": -6.4, "upper_mark_eV": -0.4}, "F 2p": {"electrons_per_atom": 5.7, "centre_eV": -2.02, "lower_mark_eV": -4.1, "upper_mark_eV": -0.7}}, "shares_within_0.3_eV_of_the_valence_band_top_percent": {"F 2p": 60, "Co 3d": 37, "Ca 3d": 1, "the rest": 1}, "shares_within_0.3_eV_of_the_conduction_band_bottom_percent": {"Co 3d": 86, "F 2p": 13, "the rest": 1}, "shares_of_the_highest_filled_state_percent": {"F 2p": 59, "Co 3d": 40, "the rest": 1}, "shares_of_the_lowest_empty_state_percent": {"Co 3d": 85, "F 2p": 14, "Ca 3d": 1, "the rest": 1}}, "structure": {"cell": {"a": 5.488, "b": 9.962, "c": 7.569, "beta": 109.88}, "sites": [["Ca", "4e", 0.0322, 0.0212, 0.2576], ["Co", "4e", 0.3911, 0.2467, 0.5993], ["F", "4e", 0.1016, 0.1215, 0.555], ["F", "4e", 0.143, 0.114, 0.0034], ["F", "4e", 0.326, 0.64, 0.3606], ["F", "4e", 0.3474, 0.2001, 0.3376], ["F", "4e", 0.3876, 0.6049, 0.8086]], "relaxed_in": "r²SCAN+U (U = 2.3 eV on Co)", "starting_structure": "a calculated one from the Alexandria database"}, "ground_state": {"method": "r²SCAN+U", "program": "our DFT code", "energy_above_hull_meV_per_atom": 14, "magnetic_order": "antiferromagnetic"}, "notes_on_the_results": {"notes": ["The remaining notes are on the crystal's structure and ground state.", "The crystal lies 14 meV per atom above another structure of this formula, one from OQMD in space group C2/c.", "The electrons with a U may settle in several states, and this is the lowest that a search found in this cell."]}, "run_times": {"this_property": ["Our DFT code, r²SCAN+U single point with density of states, 2 runs (28 atoms, 60 k-points, 528-point k-mesh for the density of states, spin-polarised): 5.3 to 6.1 min each on 16 vCPUs (AMD EPYC).", "Of these, the runs added for the analysis of the shells (methods run: r²SCAN+U) used 85 vCPU-minutes.", "Of these, the runs added for the analysis of the band edges (methods run: r²SCAN+U) used 97 vCPU-minutes.", "A calculation may also rest on runs that weren't added for it."]}}